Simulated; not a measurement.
{"material": "amorphous SiO₂/largely crystalline HfO₂ with an oxide layer of 75% Ag and 25% B", "family": "dipole layers between amorphous silica and largely crystalline hafnia", "design": {"dopant": "B", "codopant": "Ag", "share": 75}, "added_cations_1e14_per_cm2": {"Ag": 5.44, "B": 1.81}, "method": "Learned potentials made this structure. NEP89 quenched the two films, and PET-MAD relaxed them, and then, with every mass set to 25 u, melted the middle of the stack at 5000 K, held it at 3200 K for 4.5 ps, cooled it to 1400 K in 9 ps and then to 100 K, and relaxed it. r²SCAN at 500 eV (PAW, Γ point, dipole correction) then relaxed it for up to 12 steps, towards 0.12 eV/Å. Atoms tagged 0 stayed where the potentials put them, and those tagged 2 moved as one body. The undoped stacks' and crystalline oxides' values were calculated beforehand in the DFT code, with the same PAW files. A threshold shift is the vacuum step of a blank, which is the same stack with a layer of HfO₂, less this stack's.", "check_against_measurements": "This method missed its check: for six elements, differences between mean shifts were 0.32 V off, where 0.25 was allowed and predicting no change gives 0.44. That supports a large change's direction, and not its size. The other quantities are unchecked. No measured shift was compared for Ag. No measured shift was compared for B.", "limits": "There is no silicon channel, gate metal or fixed charge, and the layer was put at the interface by hand. The potentials have no explicit long-range electrostatics. PET-MAD's energies favour large dipoles more than r²SCAN's do, so it probably exaggerates differences between layers. The slab's free faces can set its gap. The melt's height is fixed by an assumed volume for each oxide, which the added thickness mostly repeats.", "note": "This is one small glass. Its step scatters from glass to glass by 0.6 to 1.2 V, depending on the layer, so only the mean of many is a prediction. A state's shares are as the DFT code divides it among the atoms, and another division would give other shares.", "zero_of_the_shifts": "The blank only adds HfO₂ to HfO₂, which should shift nothing, yet its vacuum step lies 0.26 ± 0.05 V from that of the stack with no layer, for an unknown cause. So the zero of these shifts is unsure by about that much, and those from the blank were mostly more negative than the measured ones.", "threshold_shift_of_all_cells_V": {"mean": -0.777, "standard_error": 0.094, "cells": 124, "mean_from_the_stack_with_no_layer": -0.51}, "r2SCAN": {"vacuum_step_hafnia_less_silica_eV": -1.546, "slab_gap_eV": 2.359, "highest_filled_state_shares": {"O": 0.33, "Si": 0.01, "Hf": 0.01, "B": 0.01, "Ag": 0.63}, "lowest_empty_state_shares": {"O": 0.42, "Si": 0.03, "Hf": 0.04, "B": 0.02, "Ag": 0.49}, "threshold_shift_V": 0.001, "largest_force_left_eV_per_angstrom": 0.069, "dopants": {"Ag": {"effective_coordination_number": 3.46, "oxygen_bond_angstrom": 2.34, "share_of_its_oxygens_on_Si": 0.4, "share_of_its_oxygens_on_Hf": 0.65}, "B": {"effective_coordination_number": 2.95, "oxygen_bond_angstrom": 1.374, "share_of_its_oxygens_on_Si": 0.0, "share_of_its_oxygens_on_Hf": 1.0}}, "Si_O_Si_bridges": 47, "oxygens_on_one_Si": 3, "O_O_bonds": 0}, "structure_from_the_learned_potentials": {"cell_angstrom": [10.5, 10.5, 28.0], "elements": "O Si Si Si O O O Si O O O O O O O Si O O Si Si O O Si O O Si O O Si O Si O Si O Si O O O Si O O O O O Si Si O O O Si O O O O Si O O Si O O O O O Si O Si O Si Si Si O O O O O Hf O Hf O O Hf Hf Hf Hf Hf O O O Hf O O O O Hf O Hf O O O O O O O O O O O O O Hf O Hf Hf O Hf Hf O O O O Hf Hf O O O Hf O O Hf O Hf Hf Hf O O O Hf O O O O Hf O O O B Ag Ag O Ag O B Ag Ag Ag O O O", "tags": "11101010011010101100010010001110100001111110111101101010100001010011101011112111111121212122222122121222122212212221111121112221112222112212212111111111111111", "positions_angstrom": [[0.595, 7.858, 12.855], [6.351, 9.754, 10.181], [1.942, 6.993, 13.071], [6.634, 8.382, 7.3], [5.7, 2.155, 12.428], [3.826, 2.789, 8.615], [7.763, 10.266, 10.802], [9.465, 2.589, 8.068], [0.504, 2.255, 7.604], [8.766, 6.583, 12.975], [0.1, 5.532, 10.169], [0.215, 10.23, 7.562], [5.502, 8.75, 11.18], [9.564, 5.928, 5.881], [5.437, 0.632, 10.191], [0.152, 10.073, 5.926], [0.708, 3.232, 11.401], [7.396, 3.524, 10.881], [8.408, 1.641, 5.632], [4.251, 2.934, 7.076], [5.741, 6.997, 7.302], [3.897, 0.038, 12.223], [5.97, 5.375, 7.223], [7.142, 5.053, 6.16], [6.551, 5.824, 11.755], [5.689, 0.572, 5.894], [8.088, 7.968, 6.757], [10.138, 7.206, 8.191], [0.186, 1.867, 10.642], [1.819, 5.573, 12.212], [6.762, 4.959, 10.275], [8.391, 1.663, 7.266], [3.778, 3.581, 10.007], [6.766, 9.087, 8.743], [2.854, 0.858, 5.939], [1.548, 0.157, 5.267], [4.211, 0.313, 5.224], [1.316, 1.081, 9.775], [9.534, 6.647, 9.65], [7.627, 4.056, 13.392], [4.997, 4.466, 10.564], [8.91, 9.311, 12.88], [2.454, 4.495, 9.93], [4.683, 4.481, 6.776], [9.561, 7.878, 12.365], [4.441, 8.979, 12.448], [4.858, 4.293, 15.101], [9.467, 2.287, 9.657], [3.076, 2.492, 6.014], [7.202, 2.825, 12.33], [8.094, 5.974, 9.819], [6.43, 4.784, 8.659], [9.58, 7.876, 10.74], [9.149, 4.119, 7.672], [7.373, 5.731, 13.147], [2.651, 0.53, 7.549], [3.21, 7.871, 12.482], [9.586, 7.378, 6.658], [9.504, 0.503, 5.233], [8.792, 3.213, 5.233], [6.974, 1.133, 5.043], [3.524, 2.38, 11.133], [6.045, 9.573, 6.388], [4.67, 1.265, 11.493], [5.433, 1.809, 6.93], [8.686, 4.574, 6.178], [10.199, 0.729, 11.666], [8.71, 0.193, 12.03], [1.236, 4.75, 10.934], [1.196, 0.878, 8.183], [8.114, 1.535, 12.754], [10.424, 8.464, 5.761], [8.61, 2.551, 19.296], [2.295, 5.296, 18.38], [3.332, 1.432, 18.072], [8.72, 6.513, 17.511], [10.316, 1.282, 21.142], [3.343, 3.547, 18.724], [5.063, 7.692, 19.353], [8.626, 5.108, 19.043], [5.351, 1.23, 17.555], [10.228, 3.788, 18.712], [10.357, 9.196, 18.885], [6.729, 8.966, 18.743], [6.816, 5.061, 22.53], [1.499, 2.909, 19.312], [5.067, 9.013, 22.895], [3.235, 8.922, 17.57], [5.067, 7.645, 21.425], [3.752, 6.508, 16.568], [3.312, 3.811, 20.945], [6.816, 6.529, 21.136], [10.319, 3.81, 20.948], [10.315, 5.06, 22.533], [3.314, 1.281, 21.139], [8.547, 1.114, 17.665], [5.063, 3.764, 22.895], [1.568, 9.01, 22.896], [10.442, 5.233, 17.15], [10.315, 6.529, 21.14], [1.136, 0.149, 18.941], [1.568, 3.763, 22.907], [1.565, 0.952, 22.957], [8.566, 0.956, 22.956], [5.137, 4.959, 18.221], [8.562, 6.208, 22.954], [6.823, 3.808, 20.947], [5.067, 0.954, 22.949], [5.196, 2.631, 19.257], [5.066, 2.395, 21.424], [6.823, 9.058, 20.942], [5.706, 5.89, 16.256], [1.565, 7.644, 21.422], [1.565, 6.206, 22.954], [8.566, 7.647, 21.422], [1.816, 5.265, 16.152], [6.965, 2.433, 17.39], [10.47, 7.912, 17.282], [9.968, 2.467, 17.166], [1.677, 7.955, 19.359], [10.316, 10.307, 22.528], [3.045, 10.147, 19.078], [8.83, 7.994, 15.728], [1.131, 3.814, 15.033], [3.318, 6.53, 21.14], [6.818, 10.31, 22.526], [10.318, 9.059, 20.941], [8.566, 7.777, 19.18], [6.889, 3.994, 18.721], [6.734, 7.429, 17.314], [1.565, 2.397, 21.431], [8.568, 2.399, 21.429], [3.315, 10.306, 22.526], [8.571, 3.764, 22.906], [8.562, 10.279, 19.119], [3.194, 3.668, 16.622], [3.315, 5.059, 22.531], [6.82, 1.281, 21.137], [5.159, 10.325, 19.048], [5.068, 6.206, 22.957], [8.569, 9.013, 22.898], [3.368, 7.044, 18.47], [3.315, 9.058, 20.94], [7.44, 4.981, 16.842], [2.013, 6.554, 14.609], [9.696, 8.729, 16.426], [4.101, 8.998, 15.66], [4.515, 4.695, 12.884], [6.855, 10.361, 17.145], [1.509, 1.696, 16.633], [6.542, 6.258, 14.416], [4.255, 3.267, 15.768], [7.067, 8.812, 14.797], [9.349, 3.775, 15.073], [2.196, 2.938, 13.398], [5.164, 8.981, 13.86], [4.659, 1.981, 15.782], [9.752, 10.072, 16.75]]}, "structure_after_r2SCAN": {"cell_angstrom": [10.5, 10.5, 28.0], "elements": "O Si Si Si O O O Si O O O O O O O Si O O Si Si O O Si O O Si O O Si O Si O Si O Si O O O Si O O O O O Si Si O O O Si O O O O Si O O Si O O O O O Si O Si O Si Si Si O O O O O Hf O Hf O O Hf Hf Hf Hf Hf O O O Hf O O O O Hf O Hf O O O O O O O O O O O O O Hf O Hf Hf O Hf Hf O O O O Hf Hf O O O Hf O O Hf O Hf Hf Hf O O O Hf O O O O Hf O O O B Ag Ag O Ag O B Ag Ag Ag O O O", "tags": "11101010011010101100010010001110100001111110111101101010100001010011101011112111111121212122222122121222122212212221111121112221112222112212212111111111111111", "positions_angstrom": [[0.727, 7.908, 12.913], [6.405, 9.759, 10.162], [2.062, 6.996, 13.019], [6.634, 8.382, 7.3], [5.796, 2.172, 12.406], [3.826, 2.789, 8.615], [7.831, 10.216, 10.785], [9.465, 2.589, 8.068], [0.504, 2.255, 7.604], [8.978, 6.503, 12.851], [0.107, 5.46, 10.093], [0.215, 10.23, 7.562], [5.544, 8.727, 11.088], [9.564, 5.928, 5.881], [5.525, 0.653, 10.18], [0.152, 10.073, 5.926], [0.713, 3.228, 11.397], [7.442, 3.501, 10.81], [8.408, 1.641, 5.632], [4.251, 2.934, 7.076], [5.741, 6.997, 7.302], [4.043, 0.029, 12.254], [5.97, 5.375, 7.223], [7.142, 5.053, 6.16], [6.646, 5.805, 11.728], [5.689, 0.572, 5.894], [8.088, 7.968, 6.757], [10.138, 7.206, 8.191], [0.218, 1.864, 10.632], [1.808, 5.625, 12.14], [6.81, 4.954, 10.25], [8.391, 1.663, 7.266], [3.823, 3.575, 10.013], [6.766, 9.087, 8.743], [2.854, 0.858, 5.939], [1.548, 0.157, 5.267], [4.211, 0.313, 5.224], [1.359, 1.102, 9.763], [9.578, 6.63, 9.639], [7.841, 4.033, 13.278], [5.035, 4.469, 10.562], [9.008, 9.274, 12.851], [2.487, 4.459, 9.95], [4.683, 4.481, 6.776], [9.719, 7.867, 12.346], [4.56, 8.951, 12.393], [5.328, 4.101, 14.924], [9.483, 2.258, 9.652], [3.076, 2.492, 6.014], [7.307, 2.812, 12.272], [8.115, 6.006, 9.78], [6.43, 4.784, 8.659], [9.742, 7.855, 10.724], [9.149, 4.119, 7.672], [7.581, 5.687, 13.042], [2.651, 0.53, 7.549], [3.314, 7.873, 12.408], [9.586, 7.378, 6.658], [9.504, 0.503, 5.233], [8.792, 3.213, 5.233], [6.974, 1.133, 5.043], [3.6, 2.345, 11.134], [6.045, 9.573, 6.388], [4.78, 1.259, 11.496], [5.433, 1.809, 6.93], [8.686, 4.574, 6.178], [10.267, 0.69, 11.632], [8.787, 0.153, 11.998], [1.243, 4.733, 10.913], [1.196, 0.878, 8.183], [8.19, 1.502, 12.703], [10.424, 8.464, 5.761], [9.127, 2.273, 19.045], [2.759, 5.015, 18.18], [3.849, 1.185, 17.82], [9.206, 6.251, 17.284], [10.823, 1.006, 20.89], [3.835, 3.273, 18.477], [5.555, 7.434, 19.114], [9.115, 4.827, 18.807], [5.872, 0.97, 17.271], [10.741, 3.513, 18.47], [10.886, 8.907, 18.628], [7.242, 8.717, 18.51], [7.323, 4.785, 22.279], [2.001, 2.616, 19.068], [5.575, 8.737, 22.643], [3.675, 8.656, 17.424], [5.575, 7.369, 21.173], [4.182, 6.269, 16.388], [3.819, 3.535, 20.693], [7.323, 6.253, 20.884], [10.827, 3.534, 20.696], [10.823, 4.784, 22.282], [3.821, 1.005, 20.888], [9.077, 0.84, 17.41], [5.57, 3.488, 22.644], [2.076, 8.734, 22.645], [10.914, 4.962, 16.935], [10.822, 6.253, 20.889], [1.65, -0.13, 18.736], [2.075, 3.487, 22.656], [2.072, 0.676, 22.706], [9.073, 0.68, 22.704], [5.612, 4.686, 18.033], [9.07, 5.932, 22.702], [7.33, 3.532, 20.696], [5.574, 0.678, 22.698], [5.711, 2.35, 18.999], [5.574, 2.119, 21.172], [7.331, 8.782, 20.69], [6.135, 5.667, 16.122], [2.072, 7.368, 21.17], [2.072, 5.93, 22.703], [9.074, 7.371, 21.171], [2.257, 5.074, 15.949], [7.495, 2.159, 17.136], [10.968, 7.625, 17.013], [10.496, 2.2, 16.914], [2.108, 7.621, 19.128], [10.823, 10.031, 22.276], [3.575, 9.958, 18.872], [9.262, 7.724, 15.507], [1.578, 3.688, 14.762], [3.825, 6.254, 20.888], [7.326, 10.034, 22.275], [10.825, 8.783, 20.689], [9.095, 7.509, 18.946], [7.396, 3.713, 18.472], [7.225, 7.175, 17.136], [2.072, 2.121, 21.179], [9.075, 2.123, 21.177], [3.822, 10.03, 22.275], [9.078, 3.488, 22.654], [9.076, 10.006, 18.86], [3.623, 3.424, 16.374], [3.822, 4.783, 22.28], [7.327, 1.005, 20.885], [5.685, 10.073, 18.783], [5.575, 5.93, 22.706], [9.077, 8.737, 22.646], [3.824, 6.772, 18.306], [3.822, 8.782, 20.688], [7.906, 4.734, 16.61], [2.286, 6.504, 14.528], [10.174, 8.439, 16.169], [4.459, 8.848, 15.538], [4.64, 4.832, 12.863], [7.378, 10.094, 16.886], [2.027, 1.361, 16.295], [6.809, 6.252, 14.323], [4.716, 3.058, 15.55], [7.359, 8.747, 14.782], [9.758, 3.609, 14.894], [2.605, 2.864, 13.155], [5.41, 8.862, 13.726], [5.159, 1.782, 15.554], [10.259, 9.789, 16.486]]}, "run_times": ["melt and quench of 2 cells with the learned potential PET-MAD, 64 runs (158 atoms): 3,214 to 6,331 s each on 4 vCPUs (AMD EPYC, Intel Xeon).", "r²SCAN relaxation, 126 runs (158 atoms): 135 to 856 s each on 16 vCPUs (AMD EPYC, Intel Xeon).", "HSE06 single point, 4 runs (158 atoms): 378 to 540 s each on 16 vCPUs (AMD EPYC)."]}